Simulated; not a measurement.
{"formula": "EuHf(AsO4)2", "space_group": "C2", "property": "Mössbauer parameters", "of": {"nucleus": "151Eu"}, "method": {"name": "r²SCAN", "program": "dft", "known_error": "In our tests its isomer shifts missed 26 measured ones by 1.3 mm/s on average, of a range of 14."}, "notes": ["The parameters are for atoms at rest. Velocities are for the γ ray of 21.54 keV. The coupling is eQVzz, for the ground level's tabulated quadrupole moment Q of +903 mb (Stone, IAEA, INDC(NDS)-0833, 2021).", "The isomer shift is against EuF₃, from the density at the nucleus by a straight line that is fitted to the measured shifts of 26 sites. It spreads the shifts of Eu(II) about half as widely again as they are measured. For Eu(III) it has held only in oxides and a fluoride. Beside Cl and Br, r²SCAN left that ion partly divalent, and its shift 4 mm/s too low. We haven't compared this nucleus's calculated couplings with measured ones.", "Spin–orbit coupling is left out, which can move the gradients at and beside Eu and Hf. In our tests it moved some heavy elements' by next to nothing, and Bi's in Bi₂Se₃ by over half.", "The gradients are those of the magnetic state, whose order, uneven filling of the orbitals or slight distortion can give a site a gradient or an asymmetry that the structure's symmetry forbids.", "The line was fitted to shifts from −13.6 to +0.8 mm/s, so one outside that range may be further off.", "The remaining notes are on the crystal's structure and ground state.", "r²SCAN can make the volume of a compound of divalent Eu 5% too small.", "Going by its formulas, the lowest mixture of competing phases holds more trivalent Eu than the crystal does. r²SCAN binds that ion too weakly, and so puts the crystal too low against that mixture, by up to about 50 meV per atom.", "r²SCAN puts europium's filled 4f states too high, so the real gap may be much wider than r²SCAN's.", "With spin–orbit coupling a gap in r²SCAN is usually too narrow, so it needn't be nearer the real one than the gap without.", "r²SCAN can choose the wrong magnetic order, or give one to a crystal that really has none."], "caution": "The crystal's structure or ground state is in some doubt; see the notes after the results.", "values": {"sites": {"Eu": {"isomer_shift_mm_per_s": -14.6, "quadrupole_coupling_mm_per_s": -14.87, "Vzz_1e21_V_per_m2": -11.8, "asymmetry": 0.77, "Vzz_axis": "at 49° to its shortest bond (to O)"}}}, "structure": {"cell": {"a": 8.379, "b": 5.583, "c": 7.533, "beta": 91.95}, "sites": [["Eu", "2a", 0, 0, 0], ["Hf", "2b", 0, 0.9544, 0.5], ["As", "4c", 0.1328, 0.4518, 0.2723], ["O", "4c", 0.0066, 0.2151, 0.302], ["O", "4c", 0.0304, 0.7146, 0.2866], ["O", "4c", 0.2065, 0.4121, 0.0732], ["O", "4c", 0.2387, 0.9448, 0.5518]], "relaxed_in": "r²SCAN", "starting_structure": "a calculated one from the Alexandria database"}, "ground_state": {"method": "r²SCAN", "program": "dft", "energy_above_hull_meV_per_atom": 69, "magnetic_order": "antiferromagnetic", "kind_of_order_is_decided_in_this_method": false}, "notes_on_the_results": {"notes": ["No hyperfine field is given, since in our tests at Eu and Gd its contact part was 3 to 8 times the whole measured field.", "The remaining notes are on the crystal's structure and ground state.", "The magnetic order is undecided, since the lowest states are too close to rank with confidence."]}, "run_times": {"this_property": ["r²SCAN single point with electric field gradients (24 atoms, 120 k-points, spin-polarised): 93 s on 16 vCPUs (Intel Xeon)."]}}